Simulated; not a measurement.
{"formula": "Ta2Nb3Al", "space_group": "Cmmm", "property": "electric field gradients and quadrupole couplings", "method": {"name": "r²SCAN", "program": "dft", "known_error": "In our tests on 74 crystals, 83 quadrupole couplings of various elements lay typically 10% from the measured ones, and within 25% four times in five, though small ones can be far off."}, "notes": ["The gradients are for atoms at rest. Vzz is the tensor's principal value of largest size. A coupling is the size of eQVzz/h, for the isotope's tabulated quadrupole moment Q (Stone, IAEA, INDC(NDS)-0833, 2021). A site's number counts its element's sites in the structure's order.", "Spin–orbit coupling is left out, which can move the gradients at and beside Ta. In our tests it moved some heavy elements' by next to nothing, and Bi's in Bi₂Se₃ by over half."], "caution": "Some of these results are doubtful; see the notes after them.", "values": {"sites": {"Ta": {"Vzz_1e21_V_per_m2": 5.56, "asymmetry": 0.72, "isotope": "181Ta", "quadrupole_coupling_size_MHz": 426, "highest_NQR_line_MHz": 86.3}, "Nb1": {"Vzz_1e21_V_per_m2": 6.99, "asymmetry": 0.5, "isotope": "93Nb", "quadrupole_coupling_size_MHz": 54.1, "highest_NQR_line_MHz": 8.83}, "Nb2": {"Vzz_1e21_V_per_m2": -2.32, "asymmetry": 0.96, "isotope": "93Nb", "quadrupole_coupling_size_MHz": 18.0, "highest_NQR_line_MHz": 2.76}, "Al": {"Vzz_1e21_V_per_m2": 0.58, "asymmetry": 0.83, "Vzz_axis": "along c", "isotope": "27Al", "quadrupole_coupling_size_MHz": 2.06, "highest_NQR_line_MHz": 0.559}}}, "structure": {"cell": {"a": 4.514, "b": 13.678, "c": 3.434}, "sites": [["Ta", "4i", 0, 0.3383, 0], ["Nb", "2c", 0.5, 0, 0.5], ["Nb", "4j", 0, 0.1679, 0.5], ["Al", "2a", 0, 0, 0]], "relaxed_in": "r²SCAN", "starting_structure": "a calculated one from the Alexandria database"}, "ground_state": {"method": "r²SCAN", "program": "dft", "energy_above_hull_meV_per_atom": 73, "magnetic_order": "none"}, "notes_on_the_results": {"notes": ["By Löwdin's projections, Al's p orbital along the axis of Vzz holds 0.78 electrons, and the two across it 0.85 each on average. These counts move charge from anions to cations, so they compare only between sites with like neighbours, and to about 0.03 electron. In our tests an imbalance of under 0.2 electron followed the gradient poorly.", "At Ta, Nb1 and Nb2, a coarser mesh of k-points may change the gradient by up to a quarter, or by 0.04 × 10²¹ V/m² where it is small.", "Where the asymmetry is near 1, Vzz's sign and axis say little."]}, "run_times": {"this_property": ["r²SCAN single point with electric field gradients (6 atoms, 3,900 k-points): 10 s on 16 vCPUs (AMD EPYC).", "r²SCAN single point with electric field gradients (6 atoms, 1,800 k-points): 44 s on 4 vCPUs (Intel Xeon).", "r²SCAN single point (6 atoms, 864 k-points): 31 s on 4 vCPUs (Intel Xeon).", "Together these used 7.7 vCPU-minutes."]}}